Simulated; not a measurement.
{"formula": "BiSe2", "space_group": "C2/m", "property": "quasiparticle band gap", "method": {"name": "G₀W₀ from r²SCAN, without phonons or spin–orbit coupling, but for the values that name the coupling", "program": "dft", "known_error": "In our tests on nine simple compounds of Tl, Pb or Bi, G₀W₀ from r²SCAN was 0.3 eV too wide on average with spin–orbit coupling."}, "notes": ["For the gap with spin–orbit coupling, each band edge is moved as the coupling moves it in r²SCAN.", "The DFT code gives the quasiparticle levels, and our own scripts extrapolate them in plane waves and k-points and interpolate them onto a denser mesh of k-points.", "Coordinates of k are in the reciprocal axes of the conventional cell.", "The remaining notes are on the crystal's structure and ground state.", "The ground state's two gaps alone don't show whether spin–orbit coupling has inverted the bands."], "structure": {"cell": {"a": 16.75, "b": 4.163, "c": 12.066, "beta": 127.47}, "sites": [["Bi", "4i", 0.1102, 0, 0.394], ["Bi", "4i", 0.1987, 0, 0.0944], ["Se", "4i", 0.1552, 0, 0.8367], ["Se", "4i", 0.2895, 0, 0.6558], ["Se", "4i", 0.4152, 0, 0.4567], ["Se", "4i", 0.4636, 0, 0.0592]], "relaxed_in": "r²SCAN+rVV10", "starting_structure": "a calculated one from the Materials Project"}, "values": {"band_gap_eV": 1.25, "gap_type": "indirect", "valence_top_at": "near k = (1, 0.27, −0.48)", "conduction_bottom_at": "near k = (0.67, 0, −0.68)", "least_direct_gap_eV": 1.33, "least_direct_gap_at": "near k = (0.94, 0.27, −0.54)", "numerical_error_eV": 0.06, "quasiparticle_weight_at_valence_top": 0.76, "quasiparticle_weight_at_conduction_bottom": 0.78, "gap_between_the_same_states_in_r²SCAN_eV": 0.96, "gap_between_the_same_states_with_bare_exchange_eV": 5.4, "band_gap_with_spin_orbit_eV": 0.79, "conduction_bottom_with_spin_orbit_at": "Γ", "least_direct_gap_with_spin_orbit_eV": 0.99}, "ground_state": {"method": "r²SCAN+rVV10", "program": "dft", "energy_above_hull_meV_per_atom": 15, "band_gap_eV": 0.94, "band_gap_with_spin_orbit_eV": 0.48, "magnetic_order": "none"}, "notes_on_the_results": {"notes": ["G₀W₀ starts from r²SCAN without rVV10, whose gap on this structure is 0.95 eV.", "On 24 k-points, with the screening and the empty bands cut off at 100 eV, G₀W₀'s gap is an unconverged 1.14 eV. Extrapolating the mesh, from 10 and 24 points, changes that by +0.01 eV. Extrapolating the basis, by runs with harder PAW files and cutoffs of up to 260 eV on a coarser mesh, and by a remainder that is fitted to higher cutoffs in small cells, changes it by +0.10 eV. An edge lies between the mesh's points, where the correction is interpolated. The numerical error is about ±0.06 eV, mostly from the basis.", "With the coupling, r²SCAN's least direct gap is 0.67 eV. Its bands are taken not to be inverted, since the states on the gap's two sides don't exchange their weights on the elements."]}, "run_times": {"this_property": ["G₀W₀@r²SCAN quasiparticle energies with their ground state, 3 runs (12 atoms): from 25 s (4 k-points, 852 bands, 100 eV screening cutoff) to 55 s (10 k-points, 852 bands, 100 eV screening cutoff) on 4 vCPUs (AMD EPYC), summing to 1.9 min.", "G₀W₀@r²SCAN quasiparticle energies with their ground state, 2 runs (12 atoms): 30 s (4 k-points, 1,717 bands, 165 eV screening cutoff) and 35 s (24 k-points, 852 bands, 100 eV screening cutoff) on 16 vCPUs (AMD EPYC).", "G₀W₀@r²SCAN quasiparticle energies with their ground state (12 atoms, 4 k-points, 3,289 bands, 260 eV screening cutoff): 69 s on 60 vCPUs (Intel Xeon).", "r²SCAN+rVV10 single point with band energies, 2 runs (12 atoms, 36 k-points): 14 s (bands at 8 k-points) and 15 s (bands at 4 k-points) on 4 vCPUs (AMD EPYC).", "r²SCAN single point, 2 runs (12 atoms): 12 s (36 k-points) and 25 s (120 k-points) on 4 vCPUs (AMD EPYC).", "r²SCAN single point with band energies (12 atoms, 36 k-points, bands at 74 k-points): 11 s on 16 vCPUs (AMD EPYC).", "r²SCAN single point with band energies, 6 runs (12 atoms, 36 k-points): from 13 s (bands at 4 k-points) to 22 s (bands at 45 k-points) on 4 vCPUs (AMD EPYC), summing to 1.7 min.", "r²SCAN+SOC single point with band energies, 2 runs (12 atoms, 36 k-points): 19 s (bands at 9 k-points) and 22 s (with a search for the band edges over many further k-points) on 16 vCPUs (AMD EPYC).", "Together these used 2.0 vCPU-hours."]}}